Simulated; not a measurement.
{"formula": "KCuZrSe3", "space_group": "Cmcm", "property": "point defect", "of": {"defect": "Sm on Cu's site"}, "method": {"name": "r²SCAN supercell at one k-point, searched from several starting structures in PBEsol, corrected for its size, and set against HSE06's band edges, with the 4f electrons of Sm held in the core, as many as Sm³⁺ has", "program": "VASP 6.6.1, with our DFT code for the band edges and the permittivity, and pydefect 0.10.1 for the correction", "known_error": "This sort of defect wasn't checked systematically, but donors' levels deeper than 0.1 eV were 0.4 eV from measured ones on average, and anion vacancies' 0.6 eV; any level at which the 4f shell of Sm gains or loses an electron is missing, and so is any charge that needs one; formation energies were 0.5 eV off for Schottky and Frenkel pairs, nearly all in halides, and a like calculation of neutral oxygen vacancies was 0.8 eV off."}, "notes": ["The competing phases have Sm only as trivalent, so a real phase with another valence could raise the defect's least cost.", "The 4f electrons of Sm are held in the core, so any band edge, level or trapping that they would bring is left out.", "Only the nearest neighbours are listed, so longer bonds may be left out.", "The remaining notes are on the crystal's structure and ground state.", "r²SCAN puts Cu's and Ag's filled d levels too high, so such a compound's gap is typically 0.6 to 1.1 eV too narrow, and can close."], "caution": "Some of these results are doubtful; see the notes after them.", "structure": {"cell": {"a": 3.898, "b": 14.682, "c": 10.206}, "sites": [["K", "4c", 0, 0.2519, 0.25], ["Cu", "4c", 0, 0.5328, 0.25], ["Zr", "4a", 0, 0, 0], ["Se", "4c", 0, 0.9328, 0.25], ["Se", "8f", 0, 0.3765, 0.5541]], "relaxed_in": "r²SCAN", "starting_structure": "a calculated one from the Materials Project"}, "values": {"host_band_gap_eV": 1.01, "stable_charges": [2, 1], "further_charges_may_be_stable": true, "transition_levels": [{"charges": "+2/+1", "above_valence_band_eV": null, "below_conduction_band_eV": null}], "formation_energy_with_fermi_level_at_valence_band_top_eV": {"+2": 1.42, "+1": null}, "formation_energy_with_fermi_level_in_mid_gap_eV": 2.43, "growth_for_these_energies": {"favours_the_defect": "most", "chemical_potentials_from_elements_at_0_K_eV": {"Sm": -3.84, "Cu": 0.0}, "in_equilibrium_with": ["elemental Cu", "solid KSmSe₂ from the Materials Project", "solid KZr₂Se₄ from our own calculations"]}, "unpaired_electrons_outside_4f_shells": {"+2": 0, "+1": 1}}, "ground_state": {"method": "r²SCAN", "program": "our DFT code", "energy_above_hull_meV_per_atom": 0, "magnetic_order": "none"}, "notes_on_the_results": {"notes": ["Charges from +2 to 0 were calculated, in a supercell of 60 atoms whose images lie 10.2 Å apart. There, at one mean-value k-point, away from Γ, VASP relaxed ten defect structures with PBEsol, and then, with r²SCAN, the best at each charge that the defect held. A relaxation stops, often at its first step in the second functional, once it is predicted to gain under 4 meV more in the first or 8 meV in the second, and that gain is counted. One that runs out of steps may have up to 50 meV left. The size correction (after Kumagai and Oba) uses a static permittivity of 8 to 137 by axis, from our DFT code's perturbation theory with r²SCAN. That functional gives this crystal a direct gap of only 0.51 eV, so the permittivity is a rough one, from a coarse k-mesh that avoids the points of high symmetry.", "Aligned by the mean electrostatic potential, HSE06's valence-band top lies 0.39 eV below r²SCAN's, and its conduction-band bottom 0.11 eV above r²SCAN's, whose gap is 0.51 eV with the supercell's settings. Unless it is said below, a deep level stays put while those edges move, so its depth changes by that edge's shift.", "It isn't known whether the defect can turn negative.", "At a charge of +2, it has 4 Se at 2.65 to 2.70 Å, where Cu had 4 Se at 2.40 to 2.44 Å, and lies 0.3 Å off the site. At a charge of +1 the defect has the localised electron. 28% of its orbital is on one Zr, with 44% in all on three more Zr, up to 7.5 Å away. The first Zr's 6 bonds to Se, of 2.70 to 2.74 Å, lengthen by between 0.00 and 0.03 Å.", "The following capture's numbers are only for information, and aren't settled, since the energy of one of its two charges isn't. At a charge of +1 the defect can capture a hole from the valence-band top, which frees 0.78 eV. The atoms then move, by 1.9 amu^½ Å in mass-weighted distance, and give 0.20 eV to phonons, so the emission peaks at 0.58 eV. Of that relaxation, 0.14 eV is the correction for the cell's size, mostly for the ions' polarisation beyond it. The motion and its forces are only those within the cell. They relax too little within the cell for the phonons' energy to be told from noise, but by a classical estimate the band is 0.24 eV wide at half its height at 300 K. As it came, that energy is 19 meV, for a Huang–Rhys factor of 10.7, which is only for information. The two states' parabolas cross 0.41 eV up, which is the classical barrier to capture without light. Any error in HSE06's gap passes into these energies.", "At a charge of +1 the electron is loosely trapped. In our tests such ones came out up to 1.1 eV deeper than in HSE06, so that charge's energy and levels aren't settled. Whether a charge more negative than +1 is stable isn't known, since that turns on an energy that this method can't give.", "These numbers aren't settled, and are only for information. With the Fermi level at the valence-band top, the formation energy came out at 2.20 eV at a charge of +1 and 3.21 eV or less at 0. A bound isn't a run's energy, but that of the next charge with a weakly bound carrier added. A localised carrier's energy is from an orbital of the distorted cell without it, and moves with its band edge from r²SCAN to HSE06. Counted from the valence-band top, the runs put the level (+2/+1) at 0.78 eV."]}, "run_times": {"this_property": ["Our DFT code, r²SCAN single point (12 atoms, 48 k-points): 15 s on 4 vCPUs (Intel Xeon Platinum 8488C).", "Our DFT code, HSE06 single point with band energies (12 atoms, 81 k-points, bands at 3 k-points): 5.0 min on 16 vCPUs (Intel Xeon).", "Our DFT code, r²SCAN single point with band energies (12 atoms, 81 k-points, bands at 4 k-points): 9 s on 4 vCPUs (AMD EPYC).", "Our DFT code, r²SCAN DFPT permittivity and Born charges with their ground state (12 atoms, 48 k-points): 2.6 min on 16 vCPUs (AMD EPYC).", "Our DFT code, r²SCAN DFPT Γ-point phonons with their ground state (12 atoms, 48 k-points): 41 min on 16 vCPUs (Intel Xeon).", "pydefect, finite-size charge corrections, 9 runs: 2 to 5 s each on 4 vCPUs (AMD EPYC), summing to 31 s.", "Its runs, timed or not, include those on the perfect crystal, and any on an element, but not those behind its hull of competing phases."]}}